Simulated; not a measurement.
{"formula": "Cs4Th2(P2S6)3", "space_group": "P-1", "property": "effective masses", "method": {"name": "r²SCAN+rVV10 without spin–orbit coupling or phonons, as the bare bands' conductivity masses, averaged over each edge's carriers at 300 K", "program": "The DFT code and BoltzTraP2 26.3.1"}, "notes": ["A carrier's mass is the harmonic mean over directions.", "The distance to the next band is the least at one k-point, among the states within 0.1 eV of the edge.", "Values are capped at 50 mₑ. A heavier mass is only rough, and the interpolation's noise can make it far too light.", "In reality an actinide's 5f bands are much changed by spin–orbit coupling and by correlation, which are left out, so the figures for any edge that is made of them are only a rough guide.", "Coordinates of k are in the reciprocal axes of the conventional cell.", "The remaining notes are on the crystal's structure and ground state.", "The gap in r²SCAN+rVV10 is typically 20 to 30% too narrow, by our tests."], "caution": "Some of these results are doubtful; see the notes after them.", "values": {"electron_mass_mₑ": 6.1, "electron_masses_by_direction_mₑ": {"at 9° from c": 3.1, "at 22° from the normal to the ac plane": 6.8, "at 3° from the normal to the bc plane": 40}, "electron_density_of_states_mass_mₑ": 5.6, "effective_density_of_conduction_states_at_300_K_per_cm3": 3.3e+20, "conduction_bottom_at": "zone-boundary point k = (0.5, −0.5, 0)", "distance_to_the_next_conduction_band_eV": 0.0, "hole_mass_mₑ": 3.5, "hole_masses_by_direction_mₑ": {"along b": 1.2, "at 21° from [111]": 27, "at 10° from [10−1]": "over 50"}, "hole_density_of_states_mass_mₑ": 5.1, "effective_density_of_valence_states_at_300_K_per_cm3": 2.9e+20, "valence_top_at": "zone-boundary point k = (0, 0, 0.5)", "distance_to_the_next_valence_band_eV": 0.03}, "structure": {"cell": {"a": 12.304, "b": 12.456, "c": 12.501, "alpha": 114.53, "beta": 102.61, "gamma": 100.06}, "sites": [["Cs", "2i", 0.0994, 0.0662, 0.2596], ["Cs", "2i", 0.1247, 0.3523, 0.8961], ["Cs", "2i", 0.1681, 0.7294, 0.5538], ["Cs", "2i", 0.3515, 0.4269, 0.271], ["Th", "2i", 0.3528, 0.8205, 0.0027], ["Th", "2i", 0.3883, 0.2145, 0.6778], ["P", "2i", 0.2158, 0.0473, 0.9894], ["P", "2i", 0.2223, 0.3681, 0.5509], ["P", "2i", 0.2334, 0.6974, 0.1858], ["P", "2i", 0.2993, 0.5304, 0.7433], ["P", "2i", 0.3164, 0.0844, 0.8739], ["P", "2i", 0.3551, 0.8622, 0.3586], ["S", "2i", 0.1121, 0.1529, 0.0235], ["S", "2i", 0.1193, 0.4004, 0.4303], ["S", "2i", 0.1319, 0.5822, 0.2198], ["S", "2i", 0.1454, 0.8615, 0.8751], ["S", "2i", 0.1495, 0.2312, 0.5871], ["S", "2i", 0.155, 0.7725, 0.0863], ["S", "2i", 0.1718, 0.5811, 0.8108], ["S", "2i", 0.2027, 0.0549, 0.7136], ["S", "2i", 0.2637, 0.9674, 0.4465], ["S", "2i", 0.3377, 0.0718, 0.1414], ["S", "2i", 0.3548, 0.6321, 0.1089], ["S", "2i", 0.368, 0.3284, 0.5129], ["S", "2i", 0.3975, 0.4594, 0.8376], ["S", "2i", 0.3995, 0.6818, 0.7518], ["S", "2i", 0.4177, 0.97, 0.8629], ["S", "2i", 0.4266, 0.2586, 0.9503], ["S", "2i", 0.4442, 0.7863, 0.4492], ["S", "2i", 0.4647, 0.9395, 0.2892]], "relaxed_in": "r²SCAN+rVV10", "starting_structure": "a calculated one from the Materials Project"}, "ground_state": {"method": "r²SCAN+rVV10", "program": "dft", "energy_above_hull_meV_per_atom": 0, "magnetic_order": "none"}, "notes_on_the_results": {"notes": ["Holes, whose edge lies at the zone-boundary point k = (0, 0, 0.5): 1.23 mₑ along b, 26.7 at 21° from [111] and over 280 at 10° from [10−1], with a harmonic mean of 3.51. Their density-of-states mass, with all bands and valleys, is 5.10 mₑ. At the edge's own wavevector, the next band lies 0.13 eV lower. Among the states within 0.1 eV of the edge, that vertical distance falls to about 0.03 eV."], "on_the_method": {"known_error": "We have no test on bands as narrow as its electrons' and holes', whose masses depend strongly on the functional, and whose real carriers often hop as small polarons."}}, "run_times": {"this_property": ["r²SCAN+rVV10 single point with band energies, 6 runs (60 atoms, 8 k-points): from 18 s (bands at 1 k-point) to 6.5 min (bands at 320 k-points) on 16 vCPUs (AMD EPYC), summing to 21 min.", "BoltzTraP2, band interpolation and Boltzmann transport (60 atoms, 23 bands, 409 irreducible k-points): 4 s on 4 vCPUs (Intel Xeon).", "Together these used 5.5 vCPU-hours."]}}